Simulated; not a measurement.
{"formula": "Sc2Ni3PtSi4", "space_group": "P-4m2", "property": "electric field gradients and quadrupole couplings", "method": {"name": "r²SCAN", "program": "our DFT code", "known_error": "These runs use our DFT code's usual PAW data, as the ground state did."}, "notes": ["The gradients are for atoms at rest. Vzz is the tensor's principal value of largest size. A coupling is the size of eQVzz/h, for the isotope's tabulated quadrupole moment Q (Stone, IAEA, INDC(NDS)-0833, 2021). A site's number counts its element's sites in the structure's order.", "Spin–orbit coupling is left out, which can move the gradients at and beside Pt. In our tests it moved some heavy elements' by next to nothing, and Bi's in Bi₂Se₃ by over half.", "We haven't compared a gradient at Pt with measurement, so the known error doesn't cover it.", "The gradients are those of the magnetic state, whose order, uneven filling of the orbitals or slight distortion can give a site a gradient or an asymmetry that the structure's symmetry forbids. Where it makes a site's atoms differ, the largest is given. An NQR line leaves out the hyperfine field of that order, which would split it.", "The remaining notes are on the crystal's structure and ground state.", "r²SCAN can give a metal moments that are too large, or that the real one lacks, and can choose the wrong order."], "caution": "Some of these results are doubtful; see the notes after them.", "structure": {"cell": {"a": 3.836, "c": 9.631}, "sites": [["Sc", "2g", 0, 0.5, 0.2601], ["Ni", "1a", 0, 0, 0], ["Ni", "2g", 0, 0.5, 0.6254], ["Pt", "1b", 0.5, 0.5, 0], ["Si", "1c", 0.5, 0.5, 0.5], ["Si", "1d", 0, 0, 0.5], ["Si", "2g", 0, 0.5, 0.8534]], "relaxed_in": "r²SCAN", "starting_structure": "a calculated one from the Alexandria database"}, "values": {"sites": {"Sc": {"Vzz_1e21_V_per_m2": 1.79, "asymmetry": 0.01, "isotope": "45Sc", "quadrupole_coupling_size_MHz": 9.5, "highest_NQR_line_MHz": 2.04}, "Ni1": {"Vzz_1e21_V_per_m2": -2.46, "asymmetry": 0.0, "isotope": "61Ni", "quadrupole_coupling_size_MHz": 9.63, "highest_NQR_line_MHz": 4.81}, "Ni2": {"Vzz_1e21_V_per_m2": 0.91, "asymmetry": 0.52, "isotope": "61Ni", "quadrupole_coupling_size_MHz": 3.57, "highest_NQR_line_MHz": 1.86}, "Pt": {"Vzz_1e21_V_per_m2": -7.62, "asymmetry": 0.0, "Vzz_axis": "along c"}, "Si1": {"Vzz_1e21_V_per_m2": -2.5, "asymmetry": 0.0}, "Si2": {"Vzz_1e21_V_per_m2": -2.49, "asymmetry": 0.0}, "Si3": {"Vzz_1e21_V_per_m2": -1.73, "asymmetry": 0.5}}}, "ground_state": {"method": "r²SCAN", "program": "our DFT code", "energy_above_hull_meV_per_atom": 5, "magnetic_order": "antiferromagnetic", "kind_of_order_is_decided_in_this_method": false}, "notes_on_the_results": {"notes": ["By Löwdin's projections in our DFT code, Pt's d orbitals hold 8.95 electrons, and dxy + dx²−y² − (dxz + dyz)/2 − dz² is −0.03, with z along the axis of Vzz. These counts move charge from anions to cations, so they compare only between sites with like neighbours, and to about 0.03 electron. A positive imbalance makes Vzz more positive, but uneven p orbitals, which aren't counted, often outweigh it.", "The gradient at Pt is what is left of large parts that cancel.", "The gradient at Ni1 and Ni2 is less sure than the known error says. In our repeats of gradients over 0.3 × 10²¹ V/m² that passed our other checks, our DFT code's and VASP's sizes differed by over a quarter at 17 of 48 sites of Ni, against 4% of the sites of most other elements.", "At Sc, Ni1, Ni2, Si1, Si2 and Si3, a coarser mesh of k-points may change the gradient by up to a quarter, or by 0.04 × 10²¹ V/m² where it is small.", "The remaining notes are on the crystal's structure and ground state.", "The magnetic order is undecided, since the lowest states are too close to rank with confidence."]}, "run_times": {"this_property": ["Our DFT code, r²SCAN single point with electric field gradients (20 atoms, 800 k-points, spin-polarised): 2.5 min on 16 vCPUs (Intel Xeon).", "Our DFT code, r²SCAN single point with electric field gradients on a coarser k-mesh as a check, 2 runs (20 atoms, 392 k-points, spin-polarised): 4.6 to 5.0 min each on 4 vCPUs (Intel Xeon).", "Our DFT code, r²SCAN search for the lowest filling of the orbitals with electric field gradients on a coarser k-mesh as a check (20 atoms, 392 k-points, spin-polarised): 11 min on 4 vCPUs (Intel Xeon).", "Our DFT code, r²SCAN single point (20 atoms, 400 k-points, spin-polarised): 62 s on 16 vCPUs (AMD EPYC).", "Together these used 2.3 vCPU-hours."]}}